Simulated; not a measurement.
{"formula": "BaCN2", "space_group": "P3_121", "property": "electric field gradients and quadrupole couplings", "method": {"name": "r²SCAN", "program": "dft", "known_error": "In our tests on 74 crystals, 83 quadrupole couplings of various elements lay typically 10% from the measured ones, and within 25% four times in five, though small ones can be far off."}, "notes": ["The gradients are for atoms at rest. Vzz is the tensor's principal value of largest size. A coupling is the size of eQVzz/h, for the isotope's tabulated quadrupole moment Q (Stone, IAEA, INDC(NDS)-0833, 2021).", "The remaining notes are on the crystal's structure and ground state.", "The gap in r²SCAN is typically 20 to 30% too narrow, by our tests."], "structure": {"cell": {"a": 5.872, "c": 6.684}, "sites": [["Ba", "3a", 0.3578, 0, "1/3"], ["C", "3b", 0.2743, 0, "5/6"], ["N", "6c", 0.17, 0.7935, 0.9299]], "relaxed_in": "r²SCAN", "starting_structure": "a calculated one from the Alexandria database"}, "values": {"sites": {"Ba": {"Vzz_1e21_V_per_m2": 4.04, "asymmetry": 0.35, "isotope": "137Ba", "quadrupole_coupling_size_MHz": 23.1, "highest_NQR_line_MHz": 11.8}, "C": {"Vzz_1e21_V_per_m2": -4.13, "asymmetry": 0.03}, "N": {"Vzz_1e21_V_per_m2": 0.9, "asymmetry": 0.4, "Vzz_axis": "towards a neighbouring C", "isotope": "14N", "quadrupole_coupling_size_MHz": 0.444, "highest_NQR_line_MHz": 0.377}}}, "ground_state": {"method": "r²SCAN", "program": "dft", "energy_above_hull_meV_per_atom": 19, "magnetic_order": "none"}, "notes_on_the_results": {"notes": ["By Löwdin's projections, N's p orbital along the axis of Vzz holds 1.33 electrons, and the two across it 1.38 each on average. These counts move charge from anions to cations, so they compare only between sites with like neighbours, and to about 0.03 electron. In our tests an imbalance of under 0.2 electron followed the gradient poorly.", "The remaining notes are on the crystal's structure and ground state.", "The crystal lies 19 meV per atom above another structure of this formula, one from our own calculations in space group I4/mcm."]}, "run_times": {"this_property": ["r²SCAN single point with electric field gradients (12 atoms, 243 k-points): 12 s on 4 vCPUs (Intel Xeon).", "r²SCAN single point (12 atoms, 243 k-points): 14 s on 4 vCPUs (Intel Xeon).", "Together these used 1.7 vCPU-minutes."]}}